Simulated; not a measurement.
{"formula": "Cu3MnSe2S2", "space_group": "C2", "property": "Bader charges", "method": {"name": "r²SCAN, with Bader's analysis of the density", "program": "our DFT code", "known_error": "In our tests on over 100 crystals, our DFT code's and VASP's mean charges of an element differed by 0.01 e in the median, and by about 0.3 e at most, in perchlorates, where our DFT code's match a calculation with all the electrons."}, "notes": ["A Bader charge is not an oxidation state: in a salt it's usually smaller, and in an alloy it also counts how the atoms share the space.", "Our own script averages the atoms' charges, and gives any maximum of the density on a bond between two like atoms of a non-metal or metalloid to those atoms.", "Electrons between the atoms, as in an electride, count as an atom's unless the density has a maximum there.", "The remaining notes are on the crystal's structure and ground state.", "Without a U, r²SCAN can turn an insulating sulfide or selenide with moments into a metal, as r²SCAN did GaV₄S₈ in our tests, though most such metals had no gap in HSE06 either.", "r²SCAN can give a metal moments that are too large, or that the real one lacks, and can choose the wrong order."], "structure": {"cell": {"a": 11.989, "b": 5.371, "c": 5.378, "beta": 116.59}, "sites": [["Cu", "2a", 0, 0, 0], ["Cu", "4c", 0.25, 0.4761, 0.2721], ["Mn", "2b", 0, 0.455, 0.5], ["Se", "4c", 0.1256, 0.727, 0.8768], ["S", "4c", 0.1262, 0.2247, 0.3748]], "relaxed_in": "r²SCAN", "starting_structure": "a calculated one from the Open Quantum Materials Database"}, "values": {"mean_charges_e": {"Cu": 0.58, "Mn": 1.16, "Se": -0.63, "S": -0.82}, "mean_basin_volumes_Å3": {"Cu": 13.6, "Mn": 12.8, "Se": 27.0, "S": 23.6}}, "ground_state": {"method": "r²SCAN", "program": "our DFT code", "energy_above_hull_meV_per_atom": 40, "magnetic_order": "ferrimagnetic"}, "run_times": {"this_property": ["Our DFT code, r²SCAN single point with Bader charges (8 atoms, 1,024 k-points, spin-polarised): 2.5 min on 16 vCPUs (AMD EPYC)."]}}